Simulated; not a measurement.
{"formula": "Tl2MnCrS4", "space_group": "Fddd", "property": "altermagnetism and spin splitting", "method": {"name": "r²SCAN+rVV10", "program": "dft", "known_error": "Its classing of a given order agreed with a second analysis for all 137 antiferromagnets in our tests, so it is as sure as the calculated order and structure."}, "notes": ["The values leave out spin–orbit coupling.", "The remaining notes are on the crystal's structure and ground state.", "Without a U, the gap in r²SCAN+rVV10 of a compound with moments on an open d shell can be several times too narrow.", "r²SCAN+rVV10 can choose the wrong magnetic order, or give one to a crystal that really has none."], "structure": {"origin_choice": 2, "cell": {"a": 5.622, "b": 12.954, "c": 21.802}, "sites": [["Tl", "16g", 0.125, 0.125, 0.4449], ["Mn", "8a", 0.125, 0.125, 0.125], ["Cr", "8b", 0.125, 0.125, 0.625], ["S", "32h", 0.097, 0.2785, 0.933]], "relaxed_in": "r²SCAN+rVV10", "starting_structure": "a calculated one from the Alexandria database"}, "values": {"is_altermagnet": false, "largest_spin_moment_within_a_sphere_μB": 3.92}, "ground_state": {"method": "r²SCAN+rVV10", "program": "dft", "energy_above_hull_meV_per_atom": 118, "magnetic_order": "antiferromagnetic"}, "notes_on_the_results": {"notes": ["In the calculated order, spins are opposed in all of the Cr–Mn pairs at 2.81 Å. The real crystal's pattern can be another.", "It isn't an altermagnet, since an inversion takes one spin's atoms to the other's, which makes the two spins' bands the same at every k-point. None of the orders that were searched is one."]}}